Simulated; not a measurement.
{"formula": "CaAuAl2", "space_group": "Cmcm", "property": "relaxed structure and formation energy", "method": {"name": "r²SCAN", "program": "our DFT code", "known_error": "On alloys and other crystals with few anions or none in our tests, it missed measured formation enthalpies by 0.05 eV per atom and volumes by 1.5% on average. Its competing phases and elements may have used any of our builds. Put on one zero, their energies agreed within 0.13 meV per atom in nine of ten, but about one magnetic run in fifty ended in another state."}, "notes": ["A learned potential took the relaxation's first steps, and DFT finished it. No distortion of lower symmetry was looked for, except any that an order of spins or orbitals brings, so the crystal may be unstable against one.", "The values with spin–orbit coupling rest on a further run, with no atom moved. All the others leave it out. In our tests on six compounds, our DFT code and VASP differed by 0.01 eV per atom on average in the coupling's effect on the formation energy.", "The hull is built from a list of measured and predicted phases of these elements, in the same method. Most of those were relaxed by a learned potential and then loosely by DFT, which in a few left the potential's cell as it was.", "In our tests the cohesive energies of 22 transition metals missed by 0.4 eV per atom on average, and a compound carries its elements' errors in proportion.", "The states at the Fermi level are averaged over about 0.1 eV.", "The formation energy is relative to fcc Ca, fcc Au and fcc Al.", "Our list of phases has no other structure of this formula, so none was compared."], "values": {"formation_energy_eV_per_atom": -0.621, "energy_above_hull_meV_per_atom": 0, "cohesive_energy_eV_per_atom": 3.79, "band_gap_eV": 0.0, "states_at_fermi_level_per_eV_per_atom": 0.3, "unenhanced_sommerfeld_coefficient_mJ_per_K2_per_mol_of_atoms": 0.71, "density_g_per_cm3": 6.01, "volume_Å3_per_atom": 20.09, "magnetic_order": "none", "formation_energy_with_spin_orbit_eV_per_atom": -0.646, "band_gap_with_spin_orbit_eV": 0.0, "states_at_fermi_level_with_spin_orbit_per_eV_per_atom": 0.31, "dimensions_of_bonding": 3, "is_polar": false, "nearest_neighbours_Å": {"Au–Al": 2.63, "Ca–Au": 2.95}, "neighbours": {"Ca": "3 Au (1 at 2.95 and 2 at 3.14 Å), 10 Al (4 at 3.16, 2 at 3.29 and 4 at 3.41 Å) and 2 Ca at 3.83 Å", "Au": "6 Al (2 at 2.63 and 4 at 2.67 Å) and 3 Ca (1 at 2.95 and 2 at 3.14 Å)", "Al": "3 Au (1 at 2.63 and 2 at 2.67 Å), 4 Al (1 at 2.75, 1 at 3.11 and 2 at 3.20 Å) and 5 Ca (2 at 3.16, 1 at 3.29 and 2 at 3.41 Å)"}, "lowest_mixture_of_other_formulas": [{"formula": "CaAuAl3", "space_group": "I4mm", "share_of_atoms": 0.625, "formation_energy_eV_per_atom": -0.54, "structure_is_from": "the Materials Project"}, {"formula": "CaAuAl", "space_group": "Pnma", "share_of_atoms": 0.375, "formation_energy_eV_per_atom": -0.752, "structure_is_from": "the Materials Project"}], "energy_above_that_mixture_meV_per_atom": -1}, "structure": {"cell": {"a": 4.344, "b": 10.441, "c": 7.086}, "sites": [["Ca", "4c", 0, 0.07, 0.25], ["Au", "4c", 0, 0.787, 0.25], ["Al", "8f", 0, 0.3562, 0.0557]], "relaxed_in": "r²SCAN", "before_relaxation": {"source": "a calculated one from the Alexandria database", "space_group": "Cmcm", "cell": {"a": 4.409, "b": 10.435, "c": 7.067}, "sites": [["Ca", "4c", 0, 0.0735, 0.25], ["Au", "4c", 0, 0.7884, 0.25], ["Al", "8f", 0, 0.3612, 0.0552]]}}, "notes_on_the_results": {"notes": ["The relaxed crystal is itself among the listed phases, one built by analogy with a form of CaAuIn₂.", "No moments survive from a start with parallel spins."]}, "run_times": {"relaxation_and_ground_state": ["The learned potential PET-MAD, first guess at the structure, which DFT may not use (8 atoms): 28 s on 4 vCPUs (AMD EPYC).", "Our DFT code, r²SCAN single point, 4 runs (8 atoms): from 10 s (240 k-points, light settings) to 22 s (576 k-points) on 4 vCPUs (Intel Xeon), summing to 65 s.", "Our DFT code, r²SCAN relaxation, 2 runs (8 atoms): 12 s (576 k-points, 4 steps) and 14 s (240 k-points, 6 steps) on 16 vCPUs (Intel Xeon).", "Our DFT code, r²SCAN single point with band energies (8 atoms, 300 k-points, bands at 244 k-points): 9 s on 16 vCPUs (Intel Xeon).", "Our DFT code, r²SCAN single point with density of states (8 atoms, 108 k-points, 864-point k-mesh for the density of states): 21 s on 4 vCPUs (Intel Xeon).", "Our DFT code, r²SCAN+SOC single point with density of states (8 atoms, 108 k-points, 864-point k-mesh for the density of states): 22 s on 16 vCPUs (Intel Xeon).", "Together these used 23 vCPU-minutes."]}}